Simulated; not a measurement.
{"formula": "NiFe2O4", "space_group": "Imma", "property": "the thermal expansion, the Grüneisen parameter, and the volume and bulk modulus when warm", "method": {"name": "quasi-harmonic phonons, starting from the crystal as relaxed in r²SCAN+U (U = 2.4 eV on Ni and 2.5 eV on Fe)", "program": "The DFT code; the learned potential PET-OMat", "settings": {"functional": "PBEsol", "axes": false}, "run_in": "PBEsol", "by_quantity": ["bulk modulus: PBEsol, Reuss's bound at 300 K, on the crystal relaxed again in that", "Grüneisen parameter: PBEsol, quasi-harmonic to first order, at 300 K, on the crystal relaxed again in that", "heat capacity: PBEsol, quasi-harmonic to first order, at constant pressure, with the electrons' part, if any, at 300 K, on the crystal relaxed again in that", "linear thermal expansion: PBEsol, quasi-harmonic to first order, at 300 K, on the crystal relaxed again in that; a mean over directions", "mean linear thermal expansion: PBEsol, quasi-harmonic to first order, on the crystal relaxed again in that; a mean over directions"], "in_general": "Phonons at a few wavevectors are calculated with the crystal pulled and pushed, after relaxing it in the chosen functional. Grüneisen's relation gives the expansion, at the volume of 0 K. Further anharmonicity and magnetic disorder are left out. For 50 simple crystals at 300 K, PBEsol and r²SCAN were typically 5–10% off measurement, and one time in ten a quarter off (Adachi, 2009; Corruccini and Gniewek, 1961; others). The DFT code gives the forces and stresses. Our own scripts take the compliance and the phonons by finite differences, and sum over the modes. Learned potentials, on structures that they relaxed, usually guide the choice of wavevectors and swelling.", "caveats": ["Learned potentials only chose its wavevectors and screened its stability.", "This first-order formula was chosen here over the full quasi-harmonic one because it matched measured expansions better, and this crystal may have been among those compared.", "The real crystal is a cubic inverse spinel, with Ni and Fe mixed on the octahedral sites. This is an ordered model of it, in Imma, whose a and b axes lie at 45° to the cube's."]}, "values": {"mean_linear_thermal_expansion_at_300_K_by_PBEsol_in_10⁻⁶/K": 5.6, "mean_linear_thermal_expansion_from_300_to_1000_K_by_PBEsol_in_10⁻⁶/K": 6.8, "mean_Grüneisen_parameter_at_300_K_by_PBEsol": 0.91, "thermal_pressure_coefficient_at_300_K_by_PBEsol_in_MPa/K": 3.09, "Reuss_bulk_modulus_at_300_K_by_PBEsol_in_GPa": "183.7 (and 188.9 at 0 K without vibrations)", "heat_capacity_at_constant_pressure_at_300_K_by_PBEsol_in_J/(K·mol_of_atoms)": 20.3, "volume_at_300_K_with_vibrations_by_PBEsol_in_Å³_per_atom": "9.95 (and 9.85 without them)", "mean_linear_thermal_expansion_at_300_K_in_the_full_quasi-harmonic_approximation_by_PBEsol_in_10⁻⁶/K": 5.7, "share_of_the_positive_part_of_the_expansion_at_300_K_that_modes_with_a_negative_Grüneisen_parameter_cancel_by_PBEsol_in_%": 8}, "structure": {"cell": {"a": 5.931, "b": 5.904, "c": 8.333}, "sites": [["Ni", "4a", 0, 0, 0], ["Fe", "4c", 0.25, 0.25, 0.25], ["Fe", "4e", 0, 0.25, 0.6211], ["O", "8h", 0, 0.0145, 0.2481], ["O", "8i", 0.2411, 0.25, 0.0095]], "relaxed_in": "r²SCAN+U (U = 2.4 eV on Ni and 2.5 eV on Fe)", "starting_structure": "a calculated one from the Materials Project"}, "notes_on_the_results": {"notes": ["Thermal expansion, quasi-harmonic to first order, in the DFT code with PBEsol, after relaxing the crystal again in that method, to 9.85 Å³ per atom. There it has lost its gap, so these are the phonons of another electronic state. Its largest moment there is 3.40 μB, where r²SCAN+U gave 3.96. The phonons are frozen waves at 2 special wavevectors, in supercells of up to 28 atoms, with the crystal pulled and pushed by up to 0.8%. As a check, a set that samples the zone more coarsely (one special wavevector, in a supercell of 28 atoms) gives a mean coefficient of 5.7 × 10⁻⁶/K and a mean Grüneisen parameter of 0.94. Both sets were chosen by the learned potential PET-OMat, which gives 7.2 × 10⁻⁶/K for the mean coefficient, on a structure that the potential relaxed and DFT didn't.", "At 300 K the mean linear coefficient is 5.6 × 10⁻⁶/K. The mean coefficient is 1.1 at 100 K, 4.0 at 200 K, 6.3 at 400 K, 6.7 at 500 K, 7.0 at 700 K, 7.0 at 1000 K and 6.9 at 1300 K, and averages 6.8 from 300 to 1000 K. The modes and the stiffness are kept as at 0 K, so a real crystal's coefficient usually rises further when hot.", "At 300 K the coefficient is the mean Grüneisen parameter, 0.91, times the heat capacity, 3.39 J/(K cm³), over three times the bulk modulus, 185.0 GPa by Reuss's bound, all at the volume that zero-point motion gives at 0 K. The first two multiply to the thermal pressure coefficient, by which the pressure rises at fixed volume: 3.09 MPa/K. The full quasi-harmonic approximation, which lets the crystal soften as it swells and here, as a simplification, takes each frequency as a straight line in the strain, gives 5.7 × 10⁻⁶/K, which is no surer.", "The lowest third of the modes, at 158 cm⁻¹ on average and with 55% of their kinetic energy on Fe, have a Grüneisen parameter of 0.22, and add 0.5 × 10⁻⁶/K to the mean coefficient. For the middle third (320 cm⁻¹, 66% on O) those are 1.40 and 2.9, and for the highest (494 cm⁻¹, 89% on O) 1.46 and 2.3. In the coarser set of wavevectors the parameters differ from these by up to 0.12, and the frequencies by up to 3%. The electrons add −0.2 × 10⁻⁶/K to the mean coefficient. Modes with a negative Grüneisen parameter cancel 8% of what the rest adds. In the coarser set that share is 9%.", "Zero-point motion changes the static crystal's volume by +0.70%, and warming to 300 K by a further +0.23%, which makes 9.95 Å³ per atom. That takes the bulk modulus from the static crystal's 188.9 GPa to 183.7. The heat capacity at 300 K is 20.2 J/(K·mol of atoms) at constant volume, and 20.3 at constant pressure. Of each, 0.2 is the electrons'.", "The calculated modes' frequencies follow, in cm⁻¹ at the volume of 0 K, with each one's Grüneisen parameter under an even pressure in brackets. At q = (0, 1/2, 1/2), which stands for 50.0% of the zone: 80 (−0.58), 90 (−0.68), 94 (−0.32), 120 (0.29), 123 (0.25), 137 (1.05), 139 (−0.70), 147 (1.22), 175 (−0.34), 195 (0.89), 205 (0.45), 218 (1.07), 233 (0.88), 251 (1.22), 261 (1.12), 272 (1.26), 278 (0.75), 287 (1.04), 300 (2.55), 301 (1.19), 310 (1.00), 334 (1.22), 340 (1.49), 342 (1.89), 357 (1.54), 357 (2.06), 362 (1.33), 365 (1.65), 391 (0.93), 401 (1.07), 405 (0.85), 406 (0.69), 423 (1.23), 430 (1.26), 531 (1.52), 538 (1.77), 545 (1.98), 547 (2.28), 549 (2.13), 581 (1.65), 592 (1.53), 611 (1.81). At q = (1/2, 0, 1/2), which stands for 50.0% of the zone: 92 (−0.13), 97 (0.29), 99 (−0.40), 108 (0.10), 116 (−1.62), 122 (−0.90), 153 (−0.08), 172 (−0.11), 178 (1.05), 182 (0.31), 201 (0.81), 210 (0.75), 228 (1.01), 254 (0.98), 259 (1.27), 283 (1.46), 286 (1.37), 291 (0.96), 295 (1.31), 307 (1.44), 317 (1.30), 337 (2.01), 338 (1.21), 344 (1.29), 346 (1.41), 358 (1.84), 359 (1.04), 372 (1.33), 380 (0.86), 381 (1.97), 391 (0.75), 396 (0.74), 424 (1.27), 429 (1.20), 517 (1.39), 536 (2.05), 548 (2.05), 550 (2.15), 556 (2.24), 573 (1.71), 595 (1.52), 605 (1.59). Here q is in the reciprocal axes of the conventional cell.", "In DFT the crystal is stable at the wavevectors that were calculated, near the volume that zero-point motion gives it, and hasn't been tested elsewhere. The electrons are smeared by 0.25 eV, which can hide an instability that comes from states near the Fermi level. The crystal is stable throughout the zone in the learned potential PET-OMat, on a structure that the potential relaxed and DFT didn't. Left out are defects, melting and other changes of phase, and any anharmonicity beyond the modes' shift with strain. The spins keep their order at 0 K, so what its loss does to the volume, which makes Invar and other magnets shrink, is left out too."]}, "run_times": {"this_calculation": ["PBEsol single point, 5 runs (14 atoms, spin-polarised): from 27 s (4×4×4 k-mesh) to 40 s (300 k-points) on 4 vCPUs (Intel Xeon), summing to 2.8 min.", "PBEsol single point, 87 runs (spin-polarised): from 42 s (14 atoms, 300 k-points) to 6.4 min (28 atoms, 108 k-points) on 16 vCPUs, summing to 3.8 h.", "PBEsol relaxation (14 atoms, 300 k-points, spin-polarised, 8 steps): 2.8 min on 16 vCPUs (Intel Xeon).", "The learned potential PET-OMat, relaxation, and quasi-harmonic phonons in supercells (14-atom unit cell): 85 s on 4 vCPUs (AMD EPYC).", "Together these used 62 vCPU-hours."]}}